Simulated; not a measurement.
{"formula": "Ag2MnPuO6", "space_group": "R-3", "property": "magnetic ground state among collinear orders", "method": {"name": "r²SCAN", "program": "dft", "known_error": "On compounds of Ce, Yb and the actinides in our tests, it told rightly whether a magnet has a net moment or is an antiferromagnet in 29 of 41, and gave moments to 30 of 43 that have no magnetic order."}, "notes": ["The moments are spins alone, and a site's is that within a sphere whose radius is about 0.4 of its atom's shortest bond.", "The values with spin–orbit coupling rest on a further run, with no atom moved and the spins started along c. All the others leave it out. A small change in an actinide's spin doesn't show that the coupling matters little.", "A partly filled 5f shell has several states in r²SCAN, and a calculation can end in one that is up to 0.1 eV per atom above the lowest, with another gap and another ranking of the magnetic orders.", "The moments on plutonium are the spins alone, without the orbital moment, which opposes the spin and is usually as large or larger. The real moments on plutonium, and their order, may be quite different, or they may vanish.", "r²SCAN puts the filled 5f levels of plutonium too high and the empty ones too low, so the real gap may be much wider than r²SCAN's, as it was by 1.5 to 2 eV in our tests of three dioxides.", "The ground state's two gaps alone don't show whether spin–orbit coupling has inverted the bands.", "With spin–orbit coupling a gap in r²SCAN is usually too narrow, unless the bands are inverted, so it needn't be nearer the real one than the gap without."], "caution": "Some of these results are doubtful; see the notes after them.", "structure": {"cell": {"a": 5.47, "c": 13.715}, "sites": [["Ag", "6c", 0, 0, 0.25], ["Mn", "3a", 0, 0, 0], ["Pu", "3b", 0, 0, 0.5], ["O", "18f", 0.0169, 0.4288, 0.7461]], "relaxed_in": "r²SCAN", "starting_structure": "a calculated one from the Alexandria database"}, "values": {"magnetic_order": "ferromagnetic", "kind_of_order_is_decided_in_this_method": true, "net_moment_μB_per_formula_unit": 5.0, "magnetisation_T": 0.49, "site_moments_μB": {"Ag": -0.05, "Mn": 2.55, "Pu": 2.37, "O": -0.11}, "with_spin_orbit": {"sizes_of_spin_moments_μB": {"Mn": 2.56, "Pu": 2.17}, "net_spin_moment_μB_per_formula_unit": 4.9}, "without_it_on_the_same_k_points": {"sizes_of_spin_moments_μB": {"Mn": 2.55, "Pu": 2.37}, "net_spin_moment_μB_per_formula_unit": 5.0}, "list_of_orders": [{"order": "parallel spins", "energy_meV_per_magnetic_atom": 0}, {"order": "spins opposed in 1/6 of the Mn–Pu pairs at 3.90 Å and 1/3 of the Mn–Mn pairs at 5.47 Å", "energy_meV_per_magnetic_atom": 10.6}, {"order": "spins opposed in 1/3 of the Mn–Pu pairs at 3.90 Å and 2/3 of the Mn–Mn pairs at 5.47 Å", "energy_meV_per_magnetic_atom": 18.0}, {"order": "Mn opposed to Pu (spins opposed in all of the Mn–Pu pairs at 3.90 Å and none of the Mn–Mn pairs at 5.47 Å)", "energy_meV_per_magnetic_atom": 55}]}, "ground_state": {"method": "r²SCAN", "program": "dft", "energy_above_hull_meV_per_atom": 101}, "notes_on_the_results": {"notes": ["By their coarse meshes of k-points, the list's energies can be several meV off.", "The crystal's relaxation began in space group P-1 with 10 atoms in the primitive cell, and ended within 0.03 Å of the higher symmetry of space group R-3.", "The pairs that O bridges at over 140° are Mn–O–Pu at 3.90 Å (155°).", "This is the lowest state found from 18 collinear starts. The list's distances and energies, per Mn or Pu atom, are from rougher runs with fewer k-points, on the structure relaxed from parallel spins. With the two compared states relaxed and with the full k-points, the best other state of short period (spins opposed in 1/3 of the Mn–Pu pairs at 3.90 Å and 2/3 of Mn–Mn at 5.47 Å) lies 16.1 meV per Mn or Pu atom higher. An order that turns over less often, as with two layers up and two down, or unevenly, as with one spin in four, lies closer to parallel spins, at +9.1 meV per Mn or Pu atom with the full k-points, but isn't counted as the best other state. The list leaves out further states, from +30 up."]}}